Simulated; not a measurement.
{"formula": "BaAlBrCl4", "space_group": "C2/m", "property": "effective masses", "method": {"name": "r²SCAN+rVV10 without spin–orbit coupling or phonons, as the bare bands' conductivity masses, averaged over each edge's carriers at 300 K", "program": "The DFT code and BoltzTraP2 26.3.1", "known_error": "We have no test on bands as narrow as its holes', whose masses depend strongly on the functional, and whose real carriers often hop as small polarons, while in our tests the electrons' masses of 12 semiconductors were 8% off HSE06's."}, "notes": ["A carrier's mass is the harmonic mean over directions.", "The distance to the next band is the least at one k-point, among the states within 0.1 eV of the edge.", "Values are capped at 50 mₑ. A heavier mass is only rough, and the interpolation's noise can make it far too light.", "The remaining notes are on the crystal's structure and ground state.", "The gap of a halide in r²SCAN+rVV10 is typically 25 to 35% too narrow, by our tests."], "structure": {"cell": {"a": 12.001, "b": 9.655, "c": 8.596, "beta": 104}, "sites": [["Ba", "4i", 0.199, 0, 0.1249], ["Al", "4i", 0.3625, 0, 0.7386], ["Br", "4i", 0.0368, 0, 0.7859], ["Cl", "4i", 0.24, 0, 0.5147], ["Cl", "4i", 0.4665, 0, 0.2913], ["Cl", "8j", 0.1609, 0.3266, 0.1116]], "relaxed_in": "r²SCAN+rVV10", "starting_structure": "a calculated one from the Alexandria database"}, "values": {"electron_mass_mₑ": 0.54, "electron_masses_by_direction_mₑ": {"along b": 0.44, "at 5° from the normal to the ab plane": 0.57, "at 5° from a": 0.65}, "electron_density_of_states_mass_mₑ": 0.53, "effective_density_of_conduction_states_at_300_K_per_cm3": 9.7e+18, "conduction_bottom_at": "Γ", "distance_to_the_next_conduction_band_eV": 0.59, "hole_mass_mₑ": 5.6, "hole_masses_by_direction_mₑ": {"along c": 1.9, "normal to the bc plane": "over 50", "along b": "over 50"}, "hole_density_of_states_mass_mₑ": 10, "effective_density_of_valence_states_at_300_K_per_cm3": 8e+20, "valence_top_at": "Γ", "distance_to_the_next_valence_band_eV": 0.04}, "ground_state": {"method": "r²SCAN+rVV10", "program": "dft", "energy_above_hull_meV_per_atom": 93, "magnetic_order": "none"}, "notes_on_the_results": {"notes": ["Holes, whose edge lies at Γ: 1.90 mₑ along c, 300 normal to the bc plane and 410 along b, with a harmonic mean of 5.64. Their density-of-states mass, with all bands and valleys, is 10.1 mₑ. At the edge's own wavevector, the next band lies 0.13 eV lower. Among the states within 0.1 eV of the edge, that vertical distance falls to about 0.04 eV."]}, "run_times": {"this_property": ["r²SCAN+rVV10 single point with band energies, 5 runs (14 atoms, 18 k-points): from 8 s (bands at 44 k-points) to 26 s (bands at 216 k-points) on 16 vCPUs, summing to 72 s.", "BoltzTraP2, band interpolation and Boltzmann transport (14 atoms, 5 bands, 333 irreducible k-points): 5 s on 4 vCPUs (AMD EPYC).", "Together these used 20 vCPU-minutes."]}}